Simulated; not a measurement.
{"formula": "ZnBeTe2", "space_group": "Cm", "property": "phonon spectrum", "method": {"name": "harmonic phonons by finite displacements in r²SCAN+rVV10", "program": "The DFT code for the forces and phonopy 4.13 for the dynamical matrices, with our own scripts for the force constants, their interpolation and the sums", "known_error": "In our tests of r²SCAN on insulators without moments, the highest optical frequency at Γ, without any longitudinal shift, was typically 1.3% from the measured one (91 crystals) and the entropy at 298 K 1.2% (62), with nine in ten within about 6 and 4%, but one soft polar mode was 30% too low. Those tests had phonopy's usual interpolation, and not this one, which hasn't been tested against measurement. It's least sure for the softest sound waves, which it can make too stiff or too soft, and so for the displacements, above all in layers, chains or molecules."}, "notes": ["The force constants are from frozen waves at 6 distinct wavevectors, on a superlattice that is at least 8 Å across.", "The LO–TO splitting is from Born charges and ε∞ found by perturbation theory with r²SCAN.", "The optical frequencies at Γ are without the shift of the longitudinal modes.", "On a superlattice under 10 Å across the displacements may be off by 5% or more, since it has few of the long waves on which they rest.", "The sums over the modes are given whether or not the crystal survives to each temperature, and leave out anharmonicity and thermal expansion.", "An instability between the calculated wavevectors could be missed, as could a weak one to a uniform strain.", "The Debye temperature is that of a Debye spectrum with the same mean frequency, and can lie far from the usual one, which rests on the sound waves.", "Wavevectors q are in the reciprocal axes of the conventional cell.", "The values leave out spin–orbit coupling.", "The remaining notes are on the crystal's structure and ground state.", "The gap in r²SCAN+rVV10 is typically 20 to 30% too narrow, by our tests.", "With spin–orbit coupling a gap in r²SCAN+rVV10 is usually too narrow, so it needn't be nearer the real one than the gap without."], "values": {"has_imaginary_modes": false, "highest_frequency_cm-1": 485, "optical_frequencies_at_gamma_cm-1": [49, 54, 70, 78, 90, 96, 135, 137, 152, 184, 185, 186, 188, 192, 194, 400, 412, 432, 448, 453, 467], "highest_longitudinal_frequency_at_gamma_cm-1": 476, "frequencies_at_zone_boundary_cm-1": {"q = (1, 0, 0)": [41, 43, 44, 44, 56, 58, 74, 80, 105, 107, 152, 154, 185, 186, 188, 189, 195, 197, 396, 417, 439, 444, 474, 485], "q = (0, 0, 1/2)": [46, 51, 52, 54, 65, 81, 89, 91, 99, 104, 131, 144, 182, 184, 184, 187, 199, 207, 396, 409, 429, 441, 458, 476], "q = (1, 0, 1/2)": [47, 53, 62, 64, 66, 76, 80, 84, 112, 119, 124, 127, 184, 184, 187, 188, 199, 203, 392, 413, 431, 441, 462, 481], "q = (1/2, 1/2, 1/2)": [52, 54, 62, 70, 72, 79, 99, 102, 134, 135, 149, 153, 184, 186, 187, 189, 194, 195, 392, 411, 429, 441, 462, 472], "q = (1/2, 1/2, 0)": [61, 68, 78, 83, 86, 89, 102, 107, 127, 133, 137, 140, 182, 183, 185, 186, 199, 201, 392, 409, 423, 429, 454, 459]}, "dispersion_cm-1": {"(ζ, 0, 0)": {"ζ = 0": [0, 0, 0, 49, 54, 70, 78, 90, 97, 135, 138, 152, 185, 185, 187, 188, 193, 201, 400, 412, 439, 448, 466, 469], "ζ = 1/4*": [13, 14, 28, 49, 54, 68, 79, 84, 94, 138, 141, 149, 185, 185, 187, 188, 193, 201, 399, 413, 438, 448, 466, 473], "ζ = 1/2*": [26, 26, 48, 52, 55, 64, 73, 80, 87, 137, 146, 147, 185, 185, 188, 188, 194, 199, 398, 415, 439, 446, 469, 478], "ζ = 3/4*": [35, 36, 46, 49, 60, 60, 73, 80, 88, 124, 150, 152, 185, 185, 188, 189, 195, 198, 396, 416, 439, 445, 472, 483], "ζ = 1": [41, 43, 44, 44, 56, 58, 74, 80, 105, 107, 152, 154, 185, 186, 188, 189, 195, 197, 396, 417, 439, 444, 474, 485]}, "(0, ζ, 0)": {"ζ = 0": [0, 0, 0, 49, 54, 71, 78, 90, 95, 135, 137, 152, 184, 186, 186, 192, 194, 196, 401, 432, 437, 448, 453, 468], "ζ = 1/4*": [39, 51, 65, 70, 73, 83, 92, 104, 107, 135, 136, 144, 182, 183, 186, 189, 196, 199, 409, 422, 434, 434, 448, 457], "ζ = 1/2*": [59, 66, 74, 85, 91, 92, 102, 105, 125, 136, 137, 137, 182, 183, 185, 186, 199, 201, 392, 410, 422, 429, 454, 459], "ζ = 3/4*": [55, 58, 64, 68, 73, 79, 93, 103, 112, 116, 143, 144, 182, 183, 187, 189, 197, 198, 403, 415, 425, 443, 460, 466], "ζ = 1": [41, 43, 44, 44, 56, 58, 74, 80, 105, 107, 152, 154, 185, 186, 188, 189, 195, 197, 396, 417, 439, 444, 474, 485]}, "(0, 0, ζ)": {"ζ = 0": [0, 0, 0, 49, 54, 70, 78, 90, 95, 136, 137, 152, 185, 185, 187, 188, 193, 204, 400, 412, 432, 450, 461, 476], "ζ = 1/8*": [14, 14, 25, 50, 59, 70, 79, 85, 99, 130, 139, 150, 185, 185, 187, 188, 194, 205, 399, 412, 432, 449, 460, 475], "ζ = 1/4*": [28, 28, 49, 53, 68, 68, 80, 80, 103, 121, 138, 147, 184, 185, 185, 187, 196, 206, 398, 411, 430, 447, 459, 475], "ζ = 3/8*": [40, 41, 53, 63, 66, 73, 80, 87, 105, 109, 134, 145, 183, 184, 184, 187, 198, 207, 397, 410, 429, 443, 458, 475], "ζ = 1/2": [46, 51, 52, 54, 65, 81, 89, 91, 99, 104, 131, 144, 182, 184, 184, 187, 199, 207, 396, 409, 429, 441, 458, 476]}}, "density_of_states": {"bin_width_cm-1": 25, "percent_of_modes": [0, 4, 16, 12, 6, 12, 0, 24, 1, 0, 0, 0, 0, 0, 0, 2, 6, 8, 8, 1]}, "mean_frequency_cm-1": 202, "mean_frequency_by_element_cm-1": {"Zn": 147, "Be": 422, "Te": 119}, "debye_temperature_of_the_mean_frequency_K": 387, "widest_gap_cm-1": 184, "branch_groups": [{"branches": 12, "range_cm-1": [0, 154], "kinetic_energy_percent": {"Te": 79, "Zn": 19}}, {"branches": 6, "range_cm-1": [182, 207], "kinetic_energy_percent": {"Zn": 62, "Te": 38}}, {"branches": 6, "range_cm-1": [391, 485], "kinetic_energy_percent": {"Be": 96}}], "zero_point_energy_meV_per_atom": 37.5, "vibrational_free_energy_meV_per_atom": {"50 K": 37, "100 K": 32, "200 K": 12, "298 K": -18, "600 K": -150, "1000 K": -385}, "vibrational_entropy_J_per_K_mol_atoms": {"50 K": 4.7, "100 K": 12.7, "200 K": 24.9, "298 K": 33.4, "600 K": 49.9, "1000 K": 62.4}, "isochoric_heat_capacity_J_per_K_mol_atoms": {"50 K": 8.2, "100 K": 14.7, "200 K": 20.3, "298 K": 22.4, "600 K": 24.2, "1000 K": 24.7}, "isochoric_specific_heat_at_298_K_J_per_g_K": 0.272, "mean_on_site_force_constant_N_per_m": {"Zn": 97, "Be": 97, "Te": 136}, "rms_displacement_along_one_axis_at_298_K_Å": {"Zn": 0.112, "Be": 0.108, "Te": 0.094}, "rms_displacement_along_one_axis_at_0_K_Å": {"Zn": 0.048, "Be": 0.071, "Te": 0.038}, "rms_displacement_by_axis_at_298_K_Å": {"Zn": {"a": 0.113, "b": 0.114, "c": 0.109}, "Be": {"a": 0.105, "b": 0.11, "c": 0.109}, "Te": {"a": 0.092, "b": 0.095, "c": 0.093}}}, "structure": {"cell": {"a": 13.708, "b": 4.135, "c": 7.194, "beta": 99.76}, "sites": [["Zn", "2a", 0, 0, 0], ["Zn", "2a", 0.2452, 0, 0.7389], ["Be", "2a", 0.4945, 0, 0.4875], ["Be", "2a", 0.7491, 0, 0.249], ["Te", "2a", 0.1941, 0, 0.074], ["Te", "2a", 0.439, 0, 0.7916], ["Te", "2a", 0.6757, 0, 0.5368], ["Te", "2a", 0.9306, 0, 0.3193]], "relaxed_in": "r²SCAN+rVV10", "starting_structure": "a calculated one from the Alexandria database"}, "ground_state": {"method": "r²SCAN+rVV10", "program": "dft", "energy_above_hull_meV_per_atom": 12, "magnetic_order": "none"}, "notes_on_the_results": {"notes": ["For the interpolation, each force constant, apart from the dipoles' part, which is summed by Ewald's method, is shared among its pair's periodic images, with weights that fall as the seventh power of their distance, and the shares are then adjusted to meet Born and Huang's conditions of rotational invariance and zero stress. That leaves the modes at the superlattice's own wavevectors as they were calculated.", "The zone's boundary is listed only where a wave doubles the cell. The softest mode there has 67% of its kinetic energy on Te and 32% on Zn, and moves the atoms mostly along b.", "The dispersion's lines are in the reciprocal axes of the conventional cell, and run from Γ up to the wave that doubles the primitive cell. A point with * is interpolated, which is least sure for the lowest branches, and can make a real mode imaginary, or an imaginary one real. At ζ = 0 the longitudinal modes have their shift for that direction. On a superlattice under 10 Å across, a low mode with * can be off by half or more, as one was in our test of HfVGe."]}, "run_times": {"this_property": ["r²SCAN+rVV10 single point, 33 runs (8 atoms, 128 k-points): 20 to 30 s each on 4 vCPUs (AMD EPYC), summing to 14 min.", "r²SCAN+rVV10 single point, 98 runs (16 atoms, 64 k-points): 13 to 23 s each on 16 vCPUs (AMD EPYC), summing to 26 min.", "r²SCAN DFPT permittivity and Born charges with their ground state (8 atoms, 80 k-points, further k-points of its own for the field's response): 41 s on 16 vCPUs (AMD EPYC).", "phonopy, phonon spectrum and thermal properties from given force constants (8 atoms): 3 s on 4 vCPUs (AMD EPYC).", "phonopy, phonon spectrum and thermal properties from given force constants (8 atoms): 12 s on 1 vCPU (Intel Xeon).", "phonopy, phonon density of states from given force constants (8 atoms): 5 s on 1 vCPU (Intel Xeon).", "phonopy, phonon dispersion from given force constants (8 atoms): 1 s on 1 vCPU (Intel Xeon).", "Together these used 8.0 vCPU-hours."]}}